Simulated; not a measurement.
{"formula": "Sr3Ir2O9", "space_group": "R-3c", "property": "Mössbauer parameters", "of": {"nucleus": "193Ir"}, "method": {"name": "r²SCAN", "program": "dft", "known_error": "These runs use the DFT code's usual PAW data, as the ground state did."}, "notes": ["The hyperfine field rests on the calculated magnetic order, leaves out its orbital and dipolar parts, which can be as large, and isn't given as a value. It has hardly been tested at this nucleus, and may be several times off.", "Spin–orbit coupling is left out, which can move the gradients at and beside Ir. In our tests it moved some heavy elements' by next to nothing, and Bi's in Bi₂Se₃ by over half.", "The gradients are those of the magnetic state, whose order, uneven filling of the orbitals or slight distortion can give a site a gradient or an asymmetry that the structure's symmetry forbids.", "The gradient at Ir depends on how its open d shell is filled, which spin–orbit coupling, left out here, can change. In our tests on four salts of Fe with nearly degenerate d orbitals, the splittings were mostly 1.6 to 3 times too large.", "The remaining notes are on the crystal's structure and ground state.", "With spin–orbit coupling a gap in r²SCAN is usually too narrow, so it needn't be nearer the real one than the gap without.", "The magnetic orders were compared without spin–orbit coupling, which is strong on Ir, and can change which is lowest.", "r²SCAN can choose the wrong magnetic order, or give one to a crystal that really has none."], "caution": "The crystal's structure or ground state is in some doubt; see the notes after the results.", "structure": {"cell": {"a": 9.658, "c": 13.531}, "sites": [["Sr", "18e", 0.3347, 0, 0.25], ["Ir", "12c", 0, 0, 0.1472], ["O", "18e", 0.8452, 0, 0.25], ["O", "36f", 0.0022, 0.1707, 0.416]], "relaxed_in": "r²SCAN", "starting_structure": "a calculated one from the Alexandria database"}, "values": {"sites": {"Ir": {"isomer_shift_mm_per_s": 0.9, "quadrupole_splitting_mm_per_s": 0.13, "Vzz_1e21_V_per_m2": 0.83, "asymmetry": 0, "Vzz_axis": "along c", "contact_hyperfine_field_T": null}}}, "ground_state": {"method": "r²SCAN", "program": "dft", "energy_above_hull_meV_per_atom": 26, "magnetic_order": "antiferromagnetic"}, "notes_on_the_results": {"notes": ["The parameters are for atoms at rest. Velocities are for the γ ray of 73 keV. The splitting has the sign of eQVzz, for the ground level's tabulated quadrupole moment Q of +751 mb (Stone, IAEA, INDC(NDS)-0833, 2021).", "At Ir the calculation gives a contact hyperfine field of size 86.6 T.", "By Löwdin's projections in the DFT code, Ir's d orbitals hold 6.66 electrons, and dxy + dx²−y² − (dxz + dyz)/2 − dz² is −0.07, with z along the axis of Vzz. These counts move charge from anions to cations, so they compare only between sites with like neighbours, and to about 0.03 electron. A positive imbalance makes Vzz more positive, but uneven p orbitals, which aren't counted, often outweigh it.", "The isomer shift is against Ir metal, from the density at the nucleus by a straight line that is fitted to the measured shifts of 7 sites. So few sites make the known error itself unsure, and five of them are complex ions, which we calculated in salts of our own choice.", "The remaining notes are on the crystal's structure and ground state.", "The crystal lies 26 meV per atom above another structure of this formula, one from our own calculations in space group Cm.", "Without a U, the gap in r²SCAN of a compound with moments on an open d shell can be several times too narrow."]}, "run_times": {"this_property": ["r²SCAN single point with electric field gradients (28 atoms, 108 k-points, spin-polarised): 80 s on 4 vCPUs (Intel Xeon).", "r²SCAN single point (28 atoms, 108 k-points, spin-polarised): 42 s on 16 vCPUs (AMD EPYC).", "Together these used 17 vCPU-minutes."]}}